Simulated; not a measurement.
{"formula": "Ba2Sr2CaTi5O15", "space_group": "Pm", "property": "electronic permittivity and Born charges", "method": {"name": "HSE06 perturbation theory, with the ions held, on the structure from r²SCAN", "program": "dft", "known_error": "In our tests of HSE06 on 19 crystals without moments, the electronic permittivity was typically 2% from the measured one, and at worst 35% too low."}, "notes": ["The indices and the reflectance, at normal incidence, hold well below the gap and above the vibrations, and the polarisability is by Clausius and Mossotti's relation. A single permittivity is a mean over directions, and the single index and the reflectance follow from the mean electronic permittivity. The principal indices are listed lowest first, and the birefringence is their spread.", "Tensors have x along a and y in the plane of a and b, and a Born tensor is that of the atom at its site's listed position, with a row for each direction of the field. An element's sites are numbered in the structure's order.", "The structure's stability wasn't tested in HSE06.", "The remaining notes are on the crystal's structure and ground state.", "The gap in r²SCAN is typically 20 to 30% too narrow, by our tests."], "values": {"electronic_permittivity": 4.91, "refractive_index": 2.22, "principal_refractive_indices": [2.168, 2.239, 2.239], "birefringence": 0.071, "reflectance_below_the_gap": 0.143, "electronic_polarisability_Å3_per_formula_unit": 41.5, "electronic_permittivity_tensor": [[4.93, 0, -0.14], [0, 5.01, 0], [-0.14, 0, 4.78]], "born_charges_e": [{"site": "Ba1", "mean": 2.74, "tensor": [[2.67, 0, 0.05], [0, 2.73, 0], [0.06, 0, 2.81]]}, {"site": "Ba2", "mean": 2.73, "tensor": [[2.68, 0, 0.09], [0, 2.73, 0], [0.02, 0, 2.77]]}, {"site": "Sr1", "mean": 2.55, "tensor": [[2.51, 0, -0.02], [0, 2.52, 0], [0.03, 0, 2.62]]}, {"site": "Sr2", "mean": 2.57, "tensor": [[2.65, 0, 0.02], [0, 2.52, 0], [0.01, 0, 2.54]]}, {"site": "Ca", "mean": 2.52, "tensor": [[2.53, 0, 0.01], [0, 2.5, 0], [0.03, 0, 2.54]]}, {"site": "Ti1", "mean": 6.31, "tensor": [[6.16, 0, -0.4], [0, 6.66, 0], [-0.35, 0, 6.11]]}, {"site": "Ti2", "mean": 6.32, "tensor": [[6.47, 0, -0.27], [0, 6.66, 0], [-0.33, 0, 5.84]]}, {"site": "Ti3", "mean": 6.3, "tensor": [[6.48, 0, -0.23], [0, 6.47, 0], [-0.36, 0, 5.94]]}, {"site": "Ti4", "mean": 6.35, "tensor": [[6.55, 0, -0.4], [0, 6.65, 0], [-0.43, 0, 5.84]]}, {"site": "Ti5", "mean": 6.25, "tensor": [[6.21, 0, -0.53], [0, 6.53, 0], [-0.35, 0, 6.01]]}, {"site": "O1", "mean": -3.09, "tensor": [[-1.83, 0, 0.12], [0, -5.4, 0], [0.13, 0, -2.03]]}, {"site": "O2", "mean": -3.08, "tensor": [[-1.96, 0, 0.05], [0, -5.37, 0], [0.04, 0, -1.91]]}, {"site": "O3", "mean": -3.01, "tensor": [[-2.02, 0, -0.02], [0, -5.22, 0], [0, 0, -1.8]]}, {"site": "O4", "mean": -3.08, "tensor": [[-2.02, 0, -0.01], [0, -5.4, 0], [0.01, 0, -1.8]]}, {"site": "O5", "mean": -3.03, "tensor": [[-1.95, 0, 0.08], [0, -5.25, 0], [0.06, 0, -1.9]]}, {"site": "O6", "mean": -3.06, "tensor": [[-4.37, 0, 1.22], [0, -2.12, 0], [1.27, 0, -2.68]]}, {"site": "O7", "mean": -2.83, "tensor": [[-2.56, 0, -1.21], [0, -1.91, 0], [-1.12, 0, -4.03]]}, {"site": "O8", "mean": -3.02, "tensor": [[-4.41, 0, 1.28], [0, -2.04, 0], [1.31, 0, -2.61]]}, {"site": "O9", "mean": -2.81, "tensor": [[-2.4, 0, -1.05], [0, -1.92, 0], [-1.04, 0, -4.12]]}, {"site": "O10", "mean": -3.09, "tensor": [[-4.75, 0, 1.55], [0, -1.93, 0], [1.52, 0, -2.59]]}, {"site": "O11", "mean": -2.79, "tensor": [[-2.37, 0, -1.2], [0, -1.76, 0], [-1.26, 0, -4.25]]}, {"site": "O12", "mean": -3.06, "tensor": [[-4.62, 0, 1.49], [0, -1.99, 0], [1.48, 0, -2.58]]}, {"site": "O13", "mean": -2.78, "tensor": [[-2.45, 0, -1.01], [0, -1.94, 0], [-1.05, 0, -3.95]]}, {"site": "O14", "mean": -3.08, "tensor": [[-4.78, 0, 1.49], [0, -1.88, 0], [1.53, 0, -2.58]]}, {"site": "O15", "mean": -2.81, "tensor": [[-2.4, 0, -1.1], [0, -1.85, 0], [-1.19, 0, -4.2]]}]}, "structure": {"cell": {"a": 8.803, "b": 3.916, "c": 8.921, "beta": 88.94}, "sites": [["Ba", "1a", 0, 0, 0], ["Ba", "1a", 0.2025, 0, 0.3991], ["Sr", "1a", 0.3994, 0, 0.7926], ["Sr", "1a", 0.599, 0, 0.19], ["Ca", "1a", 0.7883, 0, 0.5757], ["Ti", "1b", 0.0929, 0.5, 0.6942], ["Ti", "1b", 0.3037, 0.5, 0.089], ["Ti", "1b", 0.5015, 0.5, 0.4948], ["Ti", "1b", 0.6967, 0.5, 0.8871], ["Ti", "1b", 0.8947, 0.5, 0.2972], ["O", "1a", 0.1094, 0, 0.7061], ["O", "1a", 0.3115, 0, 0.1036], ["O", "1a", 0.517, 0, 0.5089], ["O", "1a", 0.7003, 0, 0.9046], ["O", "1a", 0.8968, 0, 0.3156], ["O", "1b", 0.1037, 0.5, 0.2057], ["O", "1b", 0.212, 0.5, 0.9056], ["O", "1b", 0.3102, 0.5, 0.6056], ["O", "1b", 0.419, 0.5, 0.3048], ["O", "1b", 0.5052, 0.5, 1.0025], ["O", "1b", 0.6074, 0.5, 0.7058], ["O", "1b", 0.7124, 0.5, 0.4205], ["O", "1b", 0.7968, 0.5, 0.1163], ["O", "1b", 0.9047, 0.5, 0.8061], ["O", "1b", 1.0014, 0.5, 0.5123]], "relaxed_in": "r²SCAN", "starting_structure": "a calculated one from the Materials Project"}, "ground_state": {"method": "r²SCAN", "program": "dft", "energy_above_hull_meV_per_atom": 17, "magnetic_order": "none"}, "run_times": {"this_property": ["HSE06 single point (25 atoms, 12 k-points): 37 s on 16 vCPUs (Intel Xeon).", "HSE06 DFPT permittivity and Born charges with their ground state (25 atoms, 12 k-points, further k-points of its own for the field's response): 2.2 min on 16 vCPUs (Intel Xeon).", "Together these used 46 vCPU-minutes."]}}